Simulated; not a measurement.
{"formula": "V2W3Al", "space_group": "C2/m", "property": "optical response and colour of a metal", "method": {"name": "r²SCAN", "program": "dft", "known_error": "In our tests on 21 metals, its reflectance near 633 nm missed the measured one by 4 percentage points in the median, but by 19 to 28 in copper, TiN and AuAl₂, and in an earlier test by 38 in VN."}, "notes": ["The spectrum is that of independent particles, without local fields or spin–orbit coupling. The free electrons' damping isn't calculated, but taken as 0.1 eV. The transitions between bands are smeared by 0.1 eV, and their lifetimes, which would smooth peaks and dips, are left out.", "A reflectance is a flat surface's at normal incidence, and the colour is that of its mirror reflection in daylight. They and ε are means over polarisations. The film is free-standing and has that mean ε, and the sunlight is AM1.5G. The sphere is far smaller than the wavelength, and a value for a range is a mean over photon energy. The dip is the lowest clear local minimum from 390 to 750 nm, and its place is only rough.", "The lowest plasmon is taken as the first energy at which ε₁ rises through zero with an ε₂ under 2, or under 5 if that zero is sharp. The strongest peak of energy loss can lie far higher. Over 8 eV ε₁ often grazes zero, so the plasmon can be many eV wide, and another zero could have counted. Its energy hasn't been tested against measurement."], "values": {"unscreened_plasma_energy_of_free_electrons_eV": 2.7, "least_unscreened_plasma_energy_over_polarisations_eV": 2.4, "polarisation_of_plasmon_and_onset": "in the direction in which the crystal conducts best", "lowest_plasmon_eV": 22.57, "interband_onset_eV": null, "reflectance_percent": {"450 nm": 53, "550 nm": 54, "633 nm": 58, "650 nm": 58}, "permittivity_at_633_nm": {"ε1": 1.9, "ε2": 28}, "dip_in_reflectance": {"wavelength_nm": 480, "reflectance_percent": 52}, "interband_ε2": {"0.5 eV": 95, "0.75 eV": 65, "1 eV": 47, "1.25 eV": 38, "1.5 eV": 35, "2 eV": 27, "3 eV": 23, "5 eV": 14}, "colour_CIELAB": {"L*": 79, "a*": 2, "b*": 2, "C*": 3}, "sunlight_absorbed_by_an_opaque_piece_percent": 40, "daylight_through_a_10_nm_film_percent": 18, "width_of_hyperbolic_range_eV": 0.0, "absorption_of_a_small_sphere_in_water_um2_per_um3": {"400 to 700 nm": 10, "700 to 1350 nm": 3.8}, "mean_interband_ε2_from_800_to_2500_nm": 52}, "structure": {"cell": {"a": 13.088, "b": 4.395, "c": 7.597, "beta": 125.14}, "sites": [["V", "4i", 0.0357, 0, 0.2029], ["V", "4i", 0.207, 0, 0.0331], ["W", "4i", 0.1232, 0, 0.6266], ["W", "4i", 0.2871, 0, 0.4457], ["W", "4i", 0.4587, 0, 0.2864], ["Al", "4i", 0.3728, 0, 0.8685]], "relaxed_in": "r²SCAN", "starting_structure": "a calculated one from the Alexandria database"}, "ground_state": {"method": "r²SCAN", "program": "dft", "energy_above_hull_meV_per_atom": 100, "magnetic_order": "none"}, "notes_on_the_results": {"notes": ["The free electrons' plasma energy is 2.70 eV (3.0 along b, 2.6 at 18° from a and 2.4 at 17° from c). The plasmon is given for light polarised in the direction in which the crystal conducts best. That polarisation's ε₁ first rises through zero at 0.84 eV, but with an ε₂ of 56 that is too damped to count as a plasmon. The lowest zero that is sharp, or has little loss, is the plasmon at 22.57 eV.", "For light polarised in the direction in which the crystal conducts best, the ε₂ of the transitions between bands is already over 1 at 0.3 eV, the lowest energy that is looked at, so no onset is given. A clear window, in which it stays under 1 just above the plasmon, is looked for only where the plasmon lies under 5 eV.", "At 633 nm, by axis, ε is −0.80 + 30i at 4° from c, 2.0 + 27i along b and 4.6 + 27i nearly perpendicular to the bc plane. Depending on the polarisation, the reflectance runs from 56 to 60%, a contrast of 4 points.", "The absorption of a small sphere of it in water has no strong, clear peak between 0.5 and 5 eV, but rises to 38 μm² per μm³ by 5 eV. The sphere's plasmon needs ε₁ near −3.5 and a small ε₂.", "From 3.37 eV to 4.04 eV, ε₁ is negative for one polarisation and positive for another, and that is the widest of several such stretches. But to count as hyperbolic it has to be larger in size than ε₂ in both, and no such range is 0.05 eV wide. Within that stretch it comes nearest at 3.64 eV, where ε is −2.3 + 21i at 3° from a and 1.4 + 20i nearly perpendicular to the ab plane."]}, "run_times": {"this_property": ["r²SCAN single point with independent-particle optics (12 atoms, 320 k-points, 80-point k-mesh for the optics, 177 bands, k·p interpolation between the k-points): 64 s on 16 vCPUs (Intel Xeon)."]}}